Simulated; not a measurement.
{"formula": "TlMnPdCl6", "space_group": "P1", "property": "electric field gradients and quadrupole couplings", "method": {"name": "r²SCAN+U+rVV10 (U = 1.7 eV on Mn)", "program": "dft", "known_error": "In our tests on 74 crystals, none a known magnet or with a U, 83 quadrupole couplings lay typically 10% from the measured ones, but small ones can be far off, and in four salts with nearly degenerate d orbitals Fe's Mössbauer splittings were mostly 1.6 to 3 times too large."}, "notes": ["The gradients are for atoms at rest. Vzz is the tensor's principal value of largest size. A coupling is the size of eQVzz/h, for the isotope's tabulated quadrupole moment Q (Stone, IAEA, INDC(NDS)-0833, 2021). A site's number counts its element's sites in the structure's order.", "Spin–orbit coupling is left out, which can move the gradients at and beside Tl. In our tests it moved some heavy elements' by next to nothing, and Bi's in Bi₂Se₃ by over half.", "We haven't compared a gradient at Tl with measurement, so the known error doesn't cover it.", "The gradients are those of the magnetic state, whose order, uneven filling of the orbitals or slight distortion can give a site a gradient or an asymmetry that the structure's symmetry forbids. Where it makes a site's atoms differ, the largest is given. An NQR line leaves out the hyperfine field of that order, which would split it.", "The remaining notes are on the crystal's structure and ground state.", "In our tests on five chlorides and bromides, the gap in r²SCAN with a U was up to 1.5 eV too narrow.", "r²SCAN+U+rVV10 can choose the wrong magnetic order, or give one to a crystal that really has none."], "caution": "Some of these results are doubtful; see the notes after them.", "structure": {"cell": {"a": 5.847, "b": 6.401, "c": 7.379, "alpha": 85.34, "beta": 63.08, "gamma": 79.05}, "sites": [["Tl", "1a", 0, 0, 0], ["Mn", "1a", 0.6917, 0.5746, 0.5705], ["Pd", "1a", 0.3181, 0.3269, 0.4435], ["Cl", "1a", -0.082, 0.2243, 0.6234], ["Cl", "1a", 0.2729, 0.4854, 0.7355], ["Cl", "1a", 0.3929, 0.1618, 0.1553], ["Cl", "1a", 0.6056, 0.7462, 0.8515], ["Cl", "1a", 0.7039, 0.4596, 0.2711], ["Cl", "1a", 1.0054, 0.76, 0.3768]], "relaxed_in": "r²SCAN+U+rVV10 (U = 1.7 eV on Mn)", "starting_structure": "a calculated one from the Alexandria database"}, "values": {"sites": {"Tl": {"Vzz_1e21_V_per_m2": -9.34, "asymmetry": 0.92}, "Mn": {"Vzz_1e21_V_per_m2": -0.95, "asymmetry": 0.71, "isotope": "55Mn", "quadrupole_coupling_size_MHz": 7.56, "highest_NQR_line_MHz": 2.1}, "Pd": {"Vzz_1e21_V_per_m2": null}, "Cl1": {"Vzz_1e21_V_per_m2": 15.1, "asymmetry": 0.92, "Vzz_axis": "towards a neighbouring Pd", "isotope": "35Cl", "quadrupole_coupling_size_MHz": 29.7, "highest_NQR_line_MHz": 16.9}, "Cl2": {"Vzz_1e21_V_per_m2": -13.1, "asymmetry": 0.42, "Vzz_axis": "at 88° to its shortest bond (to Pd)", "isotope": "35Cl", "quadrupole_coupling_size_MHz": 26.0, "highest_NQR_line_MHz": 13.4}, "Cl3": {"Vzz_1e21_V_per_m2": 20.7, "asymmetry": 0.23, "Vzz_axis": "towards a neighbouring Pd", "isotope": "35Cl", "quadrupole_coupling_size_MHz": 41.0, "highest_NQR_line_MHz": 20.7}, "Cl4": {"Vzz_1e21_V_per_m2": 17.5, "asymmetry": 0.27, "Vzz_axis": "towards a neighbouring Mn", "isotope": "35Cl", "quadrupole_coupling_size_MHz": 34.5, "highest_NQR_line_MHz": 17.5}, "Cl5": {"Vzz_1e21_V_per_m2": -14.2, "asymmetry": 0.43, "Vzz_axis": "at 88° to its shortest bond (to Pd)", "isotope": "35Cl", "quadrupole_coupling_size_MHz": 28.1, "highest_NQR_line_MHz": 14.5}, "Cl6": {"Vzz_1e21_V_per_m2": 17.0, "asymmetry": 0.37, "Vzz_axis": "towards a neighbouring Mn", "isotope": "35Cl", "quadrupole_coupling_size_MHz": 33.6, "highest_NQR_line_MHz": 17.2}}}, "ground_state": {"method": "r²SCAN+U+rVV10", "program": "dft", "energy_above_hull_meV_per_atom": 125, "magnetic_order": "ferromagnetic", "kind_of_order_is_decided_in_this_method": false}, "notes_on_the_results": {"notes": ["In 10²¹ V/m², Vzz comes out as −21.3 (asymmetry 0.02) at Pd. That isn't given as a value, since it's what is left of large parts that cancel, on which our codes have disagreed.", "By Löwdin's projections, Cl3's p orbital along the axis of Vzz holds 1.57 electrons, and the two across it 1.91 each on average; Cl4's p orbital along the axis of Vzz holds 1.62 electrons, and the two across it 1.91 each on average; Cl6's p orbital along the axis of Vzz holds 1.62 electrons, and the two across it 1.91 each on average. These counts move charge from anions to cations, so they compare only between sites with like neighbours, and to about 0.03 electron. In our tests such counts followed large changes of a gradient, but not always those of about 10%.", "Where the asymmetry is near 1, Vzz's sign and axis say little.", "The remaining notes are on the crystal's structure and ground state.", "The crystal's relaxation moved far from the starting structure.", "The magnetic order is undecided, since the lowest states are too close to rank with confidence.", "The gap depends on the order: in r²SCAN+U+rVV10 and on the same k-points, another state, with opposed spins and no net moment, has a gap that is 0.08 eV wider.", "The electrons with a U may settle in several states, and this is the lowest that a search found in this cell."]}, "run_times": {"this_property": ["r²SCAN+U+rVV10 single point with electric field gradients (9 atoms, 192 k-points, spin-polarised): 69 s on 16 vCPUs (Intel Xeon).", "r²SCAN+U+rVV10 single point (9 atoms, 192 k-points, spin-polarised): 63 s on 16 vCPUs (AMD EPYC).", "Together these used 35 vCPU-minutes."]}}